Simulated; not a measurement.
{"formula": "TaCrP4", "space_group": "Cm", "property": "electric field gradients and quadrupole couplings", "method": {"name": "r²SCAN", "program": "dft", "known_error": "In our tests on 74 crystals, none a known magnet or with a U, 83 quadrupole couplings lay typically 10% from the measured ones, but small ones can be far off, and in four salts with nearly degenerate d orbitals Fe's Mössbauer splittings were mostly 1.6 to 3 times too large."}, "notes": ["The gradients are for atoms at rest. Vzz is the tensor's principal value of largest size. A coupling is the size of eQVzz/h, for the isotope's tabulated quadrupole moment Q (Stone, IAEA, INDC(NDS)-0833, 2021). A site's number counts its element's sites in the structure's order.", "Spin–orbit coupling is left out, which can move the gradients at and beside Ta. In our tests it moved some heavy elements' by next to nothing, and Bi's in Bi₂Se₃ by over half.", "At Ta, P1, P2, P3 and P4, a coarser mesh of k-points may change the gradient by up to a quarter, or by 0.04 × 10²¹ V/m² where it is small.", "The remaining notes are on the crystal's structure and ground state.", "r²SCAN puts the magnetic metals Cr, Fe and Co too low in energy beside many of their compounds, so one that has been made can seem unstable, most of all where that element is among its competing phases.", "r²SCAN can give a metal moments that are too large, or that the real one lacks, and can choose the wrong order."], "caution": "Some of these results are doubtful; see the notes after them.", "structure": {"cell": {"a": 8.54, "b": 3.241, "c": 7.303, "beta": 119.45}, "sites": [["Ta", "2a", 0, 0, 0], ["Cr", "2a", 0.3192, 0, 0.4042], ["P", "2a", 0.0097, 0, 0.6548], ["P", "2a", 0.2896, 0, 0.7139], ["P", "2a", 0.5634, 0, 0.3045], ["P", "2a", 0.7624, 0, 0.1138]], "relaxed_in": "r²SCAN", "starting_structure": "a calculated one from the Open Quantum Materials Database"}, "values": {"sites": {"Ta": {"Vzz_1e21_V_per_m2": 10.7, "asymmetry": 0.45, "isotope": "181Ta", "quadrupole_coupling_size_MHz": 823, "highest_NQR_line_MHz": 173}, "Cr": {"Vzz_1e21_V_per_m2": -3.15, "asymmetry": 0.29, "Vzz_axis": "at 34° to its shortest bond (to P)", "isotope": "53Cr", "quadrupole_coupling_size_MHz": 11.4, "highest_NQR_line_MHz": 5.8}, "P1": {"Vzz_1e21_V_per_m2": -7.79, "asymmetry": 0.45}, "P2": {"Vzz_1e21_V_per_m2": 5.52, "asymmetry": 0.9}, "P3": {"Vzz_1e21_V_per_m2": 4.32, "asymmetry": 0.76}, "P4": {"Vzz_1e21_V_per_m2": -2.8, "asymmetry": 0.06}}}, "ground_state": {"method": "r²SCAN", "program": "dft", "energy_above_hull_meV_per_atom": 112, "magnetic_order": "antiferromagnetic"}, "notes_on_the_results": {"notes": ["By Löwdin's projections, Cr's d orbitals hold 5.23 electrons, and dxy + dx²−y² − (dxz + dyz)/2 − dz² is −0.08, with z along the axis of Vzz. These counts move charge from anions to cations, so they compare only between sites with like neighbours, and to about 0.03 electron. A positive imbalance makes Vzz more positive, but uneven p orbitals, which aren't counted, often outweigh it.", "The gradients are those of the magnetic state, whose order, uneven filling of the orbitals or slight distortion can give a site a gradient or an asymmetry that the structure's symmetry forbids. Where it makes a site's atoms differ, the largest is given. Vzz runs from −3.15 to −2.70 at Cr, from +9.6 to +10.7 at Ta, from −7.79 to −7.23 at P1, from −3.27 to +4.32 at P3 and from −2.80 to +2.62 at P4. An NQR line leaves out the hyperfine field of that order, which would split it.", "Where the asymmetry is near 1, Vzz's sign and axis say little.", "The remaining notes are on the crystal's structure and ground state.", "In its magnetic order, a distortion shifts atoms by up to 0.07 Å, which is averaged out in the structure that is given."]}, "run_times": {"this_property": ["r²SCAN single point with electric field gradients, 2 runs (24 atoms, spin-polarised): 3.2 min (280 k-points) and 5.3 min (630 k-points) on 16 vCPUs (AMD EPYC).", "r²SCAN single point (24 atoms, 320 k-points, spin-polarised): 5.2 min on 16 vCPUs (Intel Xeon).", "Together these used 3.7 vCPU-hours."]}}